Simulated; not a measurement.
{"formula": "Na2SrGeS4", "space_group": "R3c", "property": "relaxed structure and ground state", "method": {"name": "vdW-DF-cx", "program": "VASP 6.6.1", "in_general": "The crystal is relaxed with density functional theory in VASP, a plane-wave PAW code, using vdW-DF-cx, a nonlocal van der Waals functional, with spin. DFT starts from a learned potential's guess (PET-MAD or PET-OMat) where that lies near the starting structure, and from the starting structure too where the guess goes far. A few collinear magnetic orders are tried wherever a moment survives, and the relaxation keeps the starting symmetry unless such an order lowers it. All this is at 0 K, for perfectly ordered crystals, without zero-point energy, spin–orbit coupling or a Hubbard U. VASP gives the energies, forces and stresses, and our own optimiser moves the atoms and the cell, with the stress corrected for the finite cutoff."}, "values": {"volume_Å3_per_atom": 23.08, "density_g_per_cm3": 3.01, "formation_energy_eV_per_atom": -1.256, "band_gap_eV": 2.61, "least_direct_gap_eV": 2.61, "magnetic_order": "none"}, "structure": {"cell": {"a": 23.54, "c": 6.926}, "sites": [["Na", "18b", 0.006, 0.4645, 0], ["Na", "18b", 0.0681, 0.3578, 0.8142], ["Sr", "18b", 0.1443, 0.0092, 0.2747], ["Ge", "18b", -0.0006, 0.1888, 0.7767], ["S", "18b", 0.0021, 0.2531, 0.5316], ["S", "18b", 0.0073, 0.1031, 0.679], ["S", "18b", 0.075, 0.2511, 0.9925], ["S", "18b", 0.1876, 0.4272, 0.6131]], "relaxed_in": "vdW-DF-cx", "starting_structure": "a measured one from the Crystallography Open Database", "before_relaxation": {"space_group": "R3c", "cell": {"a": 23.543, "c": 6.946}, "sites": [["Na", "18b", 0.0043, 0.465, 0], ["Na", "18b", 0.0636, 0.3544, 0.8247], ["Sr", "18b", 0.1475, 0.0087, 0.2852], ["Ge", "18b", 0.0008, 0.1892, 0.7867], ["S", "18b", 0.0023, 0.2504, 0.5418], ["S", "18b", 0.0067, 0.1022, 0.6912], ["S", "18b", 0.0779, 0.2486, 0.9951], ["S", "18b", 0.1849, 0.4273, 0.6203]]}}, "measured": ["Measured at an unlisted temperature: a = 23.543 Å and c = 6.946 Å (Wu et al., Chemical Science, 2019; COD 1550650). The relaxed volume is 0.3% smaller. In the measured cell, the relaxed fractional coordinates put every atom within 0.12 Å of its measured place. One Na atom's 2 nearest Na in the measured crystal lie at a mean of 3.26 Å, and in the relaxed one the same atoms lie at a mean of 3.36 Å. Either the calculation or the measurement may be at fault, since published coordinates are often much less sure than the cell."], "notes_on_the_results": {"notes": ["Relaxed Na₂SrGeS₄: space group R3c, 48 atoms in the primitive cell, 23.08 Å³ per atom, 3.01 g/cm³", "Neighbours: Na1 has 6 S at 2.83 to 2.96 Å [NaS₆ octahedron, angles 77 to 101°]. Na2 has 6 S at 2.82 to 3.29 Å. Sr has 7 S at 2.98 to 3.20 Å. Ge has 4 S (2 at 2.22, 1 at 2.23 and 1 at 2.25 Å) [GeS₄ tetrahedron, angles 103 to 114°]. S1 has 1 Ge at 2.25 Å, 5 Na (4 at 2.88 to 2.94 and 1 at 3.29 Å) and 1 Sr at 3.20 Å. S2 has 1 Ge at 2.22 Å and 3 Sr (1 at 2.98, 1 at 3.00 and 1 at 3.02 Å). S3 has 1 Ge at 2.22 Å, 4 Na at 2.83 to 3.16 Å and 1 Sr at 3.13 Å. S4 has 1 Ge at 2.23 Å, 3 Na (1 at 2.82, 1 at 2.83 and 1 at 2.96 Å) and 2 Sr at 3.09 and 3.11 Å. The shortest Na–Na distance is 3.36 Å, Na–Ge 3.41 Å, Sr–Ge 3.64 Å and Na–Sr 3.65 Å.", "DFT ends in this structure both from the starting structure and from a learned potential's guess.", "Formation energy: −1.256 eV per atom, from bcc Na (space group Im-3m), fcc Sr (space group Fm-3m), Ge (space group Fd-3m) and orthorhombic S₈ (space group Fddd).", "Magnetism: no moments survive from a start with parallel spins.", "Band gap (vdW-DF-cx): 2.61 eV, direct, at Γ."]}, "run_times": {"this_calculation": ["The learned potential PET-MAD, first guess at the structure, which DFT may not use (48 atoms): 16 s on 4 vCPUs (Intel Xeon).", "VASP, vdW-DF-cx single point, 3 runs (48 atoms): from 5.8 min (5 k-points, spin-polarised, light settings) to 6.3 min (20 k-points) on 32 vCPUs, summing to 18 min.", "The learned potential PET-OMat, finite-difference Hessian to precondition DFT's relaxation, 2 runs (48 atoms): 16 to 17 s each on 4 vCPUs (Intel Xeon).", "VASP, vdW-DF-cx relaxation, 2 runs (48 atoms): 12 min (5 k-points, 4 steps) and 15 min (4 k-points, 5 steps) on 32 vCPUs (AMD EPYC).", "VASP, vdW-DF-cx single point with band energies (48 atoms, 8 k-points, bands at 29 k-points): 13 min on 32 vCPUs (AMD EPYC).", "Together these used 31 vCPU-hours."]}}